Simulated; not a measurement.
{"formula": "KAcZn2H8", "space_group": "P-3", "property": "relaxed structure and formation energy", "method": {"name": "r²SCAN", "program": "dft", "known_error": "On compounds other than oxides and halides in our tests, it missed measured formation enthalpies by 0.06 eV per atom and volumes by 1.6% on average."}, "notes": ["A learned potential took the relaxation's first steps, and DFT finished it. No distortion of lower symmetry was looked for, except any that an order of spins or orbitals brings, so the crystal may be unstable against one.", "The values with spin–orbit coupling rest on a further run, with no atom moved. All the others leave it out.", "The hull is built from a list of measured and predicted phases of these elements, in the same method. Most of those were relaxed by a learned potential and then loosely by DFT, which in a few left the potential's cell as it was.", "The formation energy leaves out zero-point energy, which matters with so much hydrogen.", "A label such as H1 counts that element's sites, in the structure's order.", "The formation energy is relative to bcc K, fcc Ac, hcp Zn and H₂ molecules.", "Our list of phases has no other structure of this formula, so none was compared.", "Actinium has no stable isotope, so this crystal is radioactive.", "The gap in r²SCAN is typically 20 to 30% too narrow, by our tests.", "With spin–orbit coupling a gap in r²SCAN is usually too narrow, so it needn't be nearer the real one than the gap without."], "structure": {"cell": {"a": 4.959, "c": 8.469}, "sites": [["K", "1a", 0, 0, 0], ["Ac", "1b", 0, 0, 0.5], ["Zn", "2d", "1/3", "2/3", 0.2954], ["H", "2d", "1/3", "2/3", 0.4944], ["H", "6g", 0.0571, 0.3231, 0.2531]], "relaxed_in": "r²SCAN", "before_relaxation": {"source": "a calculated one from the Alexandria database", "space_group": "P-3", "cell": {"a": 4.894, "c": 8.459}, "sites": [["K", "1a", 0, 0, 0], ["Ac", "1b", 0, 0, 0.5], ["Zn", "2d", "1/3", "2/3", 0.2915], ["H", "2d", "1/3", "2/3", 0.4941], ["H", "6g", 0.0414, 0.318, 0.2512]]}}, "values": {"formation_energy_eV_per_atom": -0.291, "energy_above_hull_meV_per_atom": 36, "cohesive_energy_eV_per_atom": 2.46, "band_gap_eV": 3.6, "gap_is_direct": true, "least_direct_gap_eV": 3.6, "density_g_per_cm3": 3.73, "volume_Å3_per_atom": 15.03, "magnetic_order": "none", "formation_energy_with_spin_orbit_eV_per_atom": -0.289, "band_gap_with_spin_orbit_eV": 3.49, "least_direct_gap_with_spin_orbit_eV": 3.49, "dimensions_of_bonding": 3, "is_polar": false, "nearest_neighbours_Å": {"Zn–H": 1.6, "Ac–H": 2.56, "K–H": 2.61}, "neighbours": {"K": "6 H at 2.61 Å", "Ac": "12 H (6 at 2.56 and 6 at 2.86 Å) and 6 Zn at 3.35 Å [AcH₁₂ cuboctahedron]", "Zn": "4 H (3 at 1.60 and 1 at 1.68 Å) and 3 Ac at 3.35 Å [ZnH₄ tetrahedron, angles 103 to 115°]", "H1": "1 Zn at 1.68 Å and 3 Ac at 2.86 Å", "H2": "1 Zn at 1.60 Å, 1 Ac at 2.56 Å and 1 K at 2.61 Å"}, "shortest_distances_of_other_pairs_Å": {"K–Zn": 3.8}, "lowest_mixture_of_other_formulas": [{"formula": "AcH3", "space_group": "Fm-3m", "share_of_atoms": 0.295, "formation_energy_eV_per_atom": -0.675, "structure_is_from": "the Materials Project"}, {"formula": "K2ZnH4", "space_group": "Pnma", "share_of_atoms": 0.292, "formation_energy_eV_per_atom": -0.327, "structure_is_from": "the Materials Project"}, {"formula": "H2", "share_of_atoms": 0.279}, {"formula": "AcZn13", "space_group": "Fm-3c", "share_of_atoms": 0.135, "formation_energy_eV_per_atom": -0.244, "structure_is_by_analogy": true}], "energy_above_that_mixture_meV_per_atom": 36}, "notes_on_the_results": {"notes": ["Through its 12 H, Ac shares edges with 6 Ac and 6 Zn. Through its 4 H, Zn shares edges with 3 Ac. That count leaves out K.", "No moments survive from a start with parallel spins.", "The band gap is direct, at Γ."]}, "run_times": {"relaxation_and_ground_state": ["The learned potential PET-MAD, first guess at the structure, which DFT may not use (12 atoms): 13 s on 4 vCPUs (AMD EPYC).", "r²SCAN single point, 3 runs (12 atoms): from 9 s (36 k-points) to 34 s (75 k-points, spin-polarised) on 4 vCPUs (Intel Xeon), summing to 68 s.", "r²SCAN relaxation (12 atoms, 75 k-points, 9 steps): 66 s on 4 vCPUs (Intel Xeon).", "r²SCAN single point with band energies (12 atoms, 75 k-points, bands at 95 k-points): 5 s on 16 vCPUs (Intel Xeon).", "r²SCAN single point with band energies (12 atoms, 75 k-points, bands at 25 k-points): 14 s on 4 vCPUs (Intel Xeon).", "r²SCAN+SOC single point with band energies, 2 runs (12 atoms, 36 k-points): 13 s (bands at 9 k-points) and 63 s (with a search for the band edges over many further k-points) on 16 vCPUs (Intel Xeon).", "Together these used 32 vCPU-minutes."]}}